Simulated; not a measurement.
{"material": "I4/mmm VNi₃(112) on R3m NiS(10-11)", "family": "joints between two conductors", "design": {"substrate": "NiS", "film": "VNi3", "fit": 1}, "method": "One abrupt interface between two stoichiometric slabs in vacuum, at 0 K, with the film strained to the substrate. Indices are on the axes of each space group's standard setting. Each crystal was relaxed beforehand in r²SCAN+rVV10 in VASP. The learned potential PET-MAD ranked its faces and endings, and with D3 chose the arrangement, and but for magnetic metals and some other magnets set the film's thinning and inner displacements and each slab's far face, which DFT holds as they are. r²SCAN+rVV10 in our DFT code (PAW, 480 eV, dipole correction) relaxed up to 6 Å on each side of the interface, and the same atoms of each slab alone, for up to three pairs of endings. The values are those of the pair with the highest work of separation less the cost of its two cuts, which is the potential's less what the bare slabs gain in DFT.", "check_against_measurements": {"summary": "The works were compared with published values for 30 pairs. The 6 pairs of solid elements, whose values rest on estimated surface energies, were 0.27 J/m² off (root mean square), but the 24 of a metal on a carbide, nitride or boride, mostly measured as liquid drops and then raised by 28% (the median by which the solid metals' calculated surface energies exceed their liquids' measured surface tensions), were 1.3 J/m² too high on average, and their differences hardly beat predicting none (1.15 against 1.26 J/m²). The work functions of 41 faces, nearly all of elements, were 0.31 eV off, and 0.11 eV too low on average. Works between other compounds, and the distance, are unchecked. About a fifth of the library was added after this comparison: most of its magnets, ordered alloys and semimetals, every crystal of over 24 atoms, and those with Pr, Nd or a noble gas.", "properties": {"work of separation": {"bar": "missed, with an error in a change of 1.18 J/m², against a bar of 0.45 and 1.44 for predicting no change", "least_change_taken_as_resolved": "1.45 J/m²"}, "contact potential": {"bar": "missed, with an error in a change of 0.41 eV, against a bar of 0.30 and 0.82 for predicting no change", "least_change_taken_as_resolved": "0.45 eV"}}}, "warnings": ["Nothing tests how far the two crystals would react in time, or whether this interface could be grown. Other faces, endings or oxygen contents can give very different values."], "caution": "Some of these results are doubtful; see the notes after them.", "substrate": {"formula": "NiS", "space_group": "R3m", "lattice_lengths_A": [9.471, 9.471, 3.118], "face": "(10-11)", "cells_in_the_ending": 1, "outer_planes_before_relaxing": "S, Ni at 0.4 Å, Ni₂ at 1.1 Å, S₂ at 1.9 Å", "on_the_relaxed_bare_face": "each element's outermost atom lies at a depth of 0.0 Å for S and 0.7 Å for Ni", "bare_work_function_eV": 5.36}, "film": {"formula": "VNi3", "space_group": "I4/mmm", "lattice_lengths_A": [3.484, 3.484, 7.109], "face": "(112)", "cells_in_the_ending": 1, "outer_planes_before_relaxing": "VNi₃, VNi₃ at 2.0 Å", "on_the_relaxed_bare_face": "each element's outermost atom lies at a depth of 0.0 Å for Ni and 0.1 Å for V", "note": "The lattice lengths are the unstrained crystal's, and the bare levels the strained film's.", "bare_work_function_eV": 5.22}, "fit": "4 cells of VNi₃(112) on 3 of NiS(10-11), with [1-10] along [1-210], in 83.1 Å² and 168 atoms; the film is strained by +1.5% and −3.9% in the plane and +0.9% along its normal", "values": {"work_of_separation_J_per_m2": 2.78, "shortest_distance_across_A": 2.07, "contact_potential_eV": -0.13}, "standard_errors": {}, "definitions": {"work_of_separation_J_per_m2": "The energy to part the interface into two relaxed slabs, with the film still strained.", "shortest_distance_across_A": "The shortest distance between an atom of the substrate and one of the film.", "contact_potential_eV": "The film's work function less the substrate's, on the bare faces that join."}, "search": ["the learned potential PET-MAD, with D3's dispersion, relaxed 32 placings, and has a work of separation of 2.98 J/m² for this one", "NiS ends, before relaxing and in one cell of its face, in S, Ni at 0.4 Å, Ni₂ at 1.1 Å, S₂ at 1.9 Å", "VNi₃ ends, before relaxing and in one cell of its face, in VNi₃, VNi₃ at 2.0 Å"], "other_endings": [], "bonding": "shortest distance across 2.07 Å (Ni–S, the film's atom first); contacts within 1.17 times their covalent radii and 0.7 Å of both atoms' shortest: Ni–S 9.6 per nm² at 2.07–2.46 Å, V–S 4.8 per nm² at 2.24–2.79 Å, Ni–Ni 18.0 per nm² at 2.31–2.88 Å, V–Ni 6.0 per nm² at 2.65–3.03 Å", "structure": {"cell_A": [[8.058, 4.977, 0.0], [-8.64, 4.977, 0.0], [0.0, 0.0, 35.84]], "symbols": "S S Ni Ni Ni S S S Ni Ni Ni S S S Ni Ni Ni S S S Ni Ni Ni S S S Ni Ni Ni S S S Ni Ni Ni S S S Ni Ni Ni S S S Ni Ni Ni S S S Ni Ni Ni S S S Ni Ni Ni S S S Ni Ni Ni S S S Ni Ni Ni S V Ni Ni Ni V Ni Ni Ni V Ni Ni Ni V Ni Ni Ni V Ni Ni Ni V Ni Ni Ni V Ni Ni Ni V Ni Ni Ni V Ni Ni Ni V Ni Ni Ni V Ni Ni Ni V Ni Ni Ni V Ni Ni Ni V Ni Ni Ni V Ni Ni Ni V Ni Ni Ni V Ni Ni Ni V Ni Ni Ni V Ni Ni Ni V Ni Ni Ni V Ni Ni Ni V Ni Ni Ni V Ni Ni Ni V Ni Ni Ni", "substrate_atoms": 72, "positions_from_the_learned_potential_A": [[0.25, 5.31, 6.79], [3.19, 7.13, 6.8], [-6.13, 3.56, 7.78], [-0.45, 7.07, 7.78], [1.81, 6.07, 8.22], [-0.08, 9.13, 8.55], [0.04, 6.02, 9.72], [2.65, 7.64, 9.72], [-6.77, 4.3, 10.41], [-0.82, 7.98, 10.41], [1.29, 6.93, 11.31], [2.46, 5.03, 11.58], [-0.59, 7.01, 12.62], [-5.96, 3.69, 12.57], [-1.74, 5.25, 13.36], [-3.86, 3.91, 13.33], [0.78, 7.87, 14.2], [2.12, 5.99, 14.53], [-1.21, 8.05, 15.53], [-6.43, 4.67, 15.47], [-2.15, 6.16, 15.93], [-4.41, 4.77, 16.24], [0.43, 8.59, 16.87], [1.21, 6.6, 17.34], [-5.32, 5.31, 6.79], [-2.37, 7.13, 6.8], [5.0, 3.56, 7.78], [2.62, 2.1, 7.78], [-3.75, 6.07, 8.22], [3.0, 4.15, 8.55], [-5.53, 6.02, 9.72], [-2.92, 7.64, 9.72], [4.36, 4.3, 10.41], [2.26, 3.0, 10.41], [-4.28, 6.93, 11.31], [-3.11, 5.03, 11.58], [2.38, 2.03, 12.48], [5.19, 3.71, 12.67], [-7.33, 5.25, 13.37], [-1.37, 8.95, 13.43], [3.79, 2.72, 14.01], [-3.69, 5.89, 14.37], [2.07, 2.89, 15.43], [4.79, 4.83, 16.43], [0.99, 1.24, 16.36], [6.94, 4.96, 16.68], [3.5, 3.18, 16.95], [-3.71, 6.54, 17.32], [5.82, 5.31, 6.79], [0.7, 2.15, 6.8], [-0.57, 3.56, 7.78], [-2.94, 2.1, 7.78], [-0.68, 1.09, 8.22], [-2.57, 4.15, 8.55], [5.6, 6.02, 9.72], [0.16, 2.66, 9.72], [-1.21, 4.3, 10.41], [-3.31, 3.0, 10.41], [-1.21, 1.95, 11.31], [-0.03, 0.05, 11.58], [-3.07, 1.99, 12.57], [-0.36, 3.71, 12.56], [3.81, 5.28, 13.25], [1.74, 3.96, 13.39], [-1.7, 2.84, 14.13], [-0.57, 0.95, 14.58], [-3.67, 2.92, 15.41], [-0.81, 4.59, 15.42], [3.28, 6.39, 16.52], [1.28, 4.75, 16.21], [-2.26, 3.73, 16.81], [-0.8, 2.21, 17.29], [-0.7, 9.08, 28.97], [-2.7, 7.82, 29.05], [5.78, 5.32, 29.01], [-0.23, 1.6, 29.01], [5.21, 4.02, 27.05], [7.21, 5.28, 27.02], [0.73, 9.02, 27.0], [-1.28, 7.78, 27.0], [0.14, 7.71, 24.97], [-1.86, 6.46, 24.98], [-2.01, 8.96, 24.98], [-8.06, 5.22, 24.98], [-2.6, 7.64, 22.95], [-0.57, 8.88, 22.96], [-0.13, 1.41, 22.96], [5.9, 5.16, 22.96], [7.34, 5.06, 20.93], [5.32, 3.88, 20.95], [-1.19, 7.56, 20.95], [0.86, 8.82, 20.91], [-1.81, 6.25, 18.83], [0.18, 7.48, 19.0], [-7.91, 5.04, 18.84], [-1.85, 8.76, 18.93], [-4.73, 6.59, 28.97], [-6.73, 5.33, 29.05], [1.75, 2.83, 29.01], [3.79, 4.09, 29.01], [1.18, 1.54, 27.05], [3.18, 2.8, 27.02], [-3.3, 6.53, 27.0], [-5.31, 5.29, 27.0], [-3.88, 5.23, 24.97], [-5.89, 3.98, 24.98], [-6.04, 6.47, 24.98], [-4.03, 7.71, 24.98], [-6.61, 5.15, 22.95], [-4.61, 6.39, 22.94], [3.89, 3.9, 22.97], [1.87, 2.66, 22.96], [3.26, 2.61, 20.95], [1.29, 1.33, 20.87], [-5.2, 5.09, 20.85], [-3.17, 6.31, 20.91], [-5.81, 3.77, 18.8], [-3.81, 4.93, 18.77], [-3.94, 7.64, 19.07], [-5.91, 6.32, 18.78], [-2.42, 2.86, 28.97], [3.63, 6.58, 29.05], [-4.58, 4.07, 29.01], [-2.54, 5.34, 29.01], [2.9, 7.76, 27.05], [-3.15, 4.04, 27.02], [-1.0, 2.79, 27.0], [5.05, 6.53, 27.0], [-1.58, 1.49, 24.97], [4.47, 5.22, 24.98], [-3.74, 2.74, 24.98], [-1.72, 3.98, 24.98], [3.74, 6.41, 22.96], [-2.31, 2.67, 22.95], [-2.45, 5.15, 22.94], [-4.46, 3.92, 22.93], [-3.03, 3.84, 20.88], [3.02, 7.61, 20.89], [5.16, 6.35, 20.92], [-0.84, 2.59, 20.97], [4.61, 5.05, 18.69], [-1.5, 1.23, 19.0], [-1.55, 3.79, 19.01], [-3.6, 2.57, 18.82], [1.61, 5.35, 28.97], [-0.4, 4.09, 29.05], [-0.55, 6.56, 29.01], [1.49, 7.83, 29.01], [-1.13, 5.27, 27.05], [0.88, 6.53, 27.02], [3.03, 5.28, 27.0], [1.02, 4.04, 27.0], [2.45, 3.98, 24.97], [0.44, 2.73, 24.98], [0.29, 5.22, 24.98], [2.31, 6.47, 24.98], [-0.3, 3.91, 22.97], [1.73, 5.15, 22.98], [1.59, 7.64, 22.95], [-0.43, 6.39, 22.96], [1.01, 6.32, 20.99], [-1.0, 5.11, 20.9], [1.12, 3.87, 20.96], [3.17, 5.1, 20.97], [0.68, 2.57, 18.93], [2.55, 3.85, 19.01], [2.49, 6.27, 18.99], [0.43, 5.06, 18.86]], "relaxed_positions_A": [[0.25, 5.31, 6.79], [3.19, 7.13, 6.8], [-6.13, 3.56, 7.78], [-0.45, 7.07, 7.78], [1.81, 6.07, 8.22], [-0.08, 9.13, 8.55], [0.04, 6.02, 9.72], [2.65, 7.64, 9.72], [-6.77, 4.3, 10.41], [-0.82, 7.98, 10.41], [1.29, 6.93, 11.31], [2.46, 5.03, 11.58], [-0.59, 6.99, 12.67], [-5.96, 3.67, 12.61], [-1.74, 5.23, 13.36], [-3.86, 3.9, 13.34], [0.79, 7.85, 14.23], [2.09, 5.98, 14.54], [-1.3, 8.01, 15.62], [-6.44, 4.62, 15.54], [-2.25, 6.16, 16.2], [-4.4, 4.75, 16.26], [0.37, 8.56, 16.92], [1.22, 6.62, 17.39], [-5.32, 5.31, 6.79], [-2.37, 7.13, 6.8], [5.0, 3.56, 7.78], [2.62, 2.1, 7.78], [-3.75, 6.07, 8.22], [3.0, 4.15, 8.55], [-5.53, 6.02, 9.72], [-2.92, 7.64, 9.72], [4.36, 4.3, 10.41], [2.26, 3.0, 10.41], [-4.28, 6.93, 11.31], [-3.11, 5.03, 11.58], [2.4, 2.0, 12.51], [5.19, 3.7, 12.73], [-7.33, 5.23, 13.39], [-1.37, 8.92, 13.46], [3.77, 2.73, 14.05], [-3.68, 5.89, 14.4], [1.99, 2.89, 15.43], [4.8, 4.84, 16.43], [0.92, 1.21, 16.32], [6.92, 4.95, 16.73], [3.39, 3.3, 16.95], [-4.04, 6.57, 17.32], [5.82, 5.31, 6.79], [0.7, 2.15, 6.8], [-0.57, 3.56, 7.78], [-2.94, 2.1, 7.78], [-0.68, 1.09, 8.22], [-2.57, 4.15, 8.55], [5.6, 6.02, 9.72], [0.16, 2.66, 9.72], [-1.21, 4.3, 10.41], [-3.31, 3.0, 10.41], [-1.21, 1.95, 11.31], [-0.03, 0.05, 11.58], [-3.08, 1.99, 12.59], [-0.36, 3.68, 12.61], [3.8, 5.27, 13.27], [1.73, 3.94, 13.4], [-1.73, 2.83, 14.16], [-0.58, 0.92, 14.58], [-3.68, 2.9, 15.44], [-0.86, 4.68, 15.45], [3.25, 6.33, 16.48], [1.23, 4.78, 16.24], [-2.25, 3.72, 16.84], [-0.78, 2.2, 17.32], [-0.66, 9.09, 29.02], [-2.66, 7.84, 29.1], [5.82, 5.33, 29.06], [-0.19, 1.62, 29.06], [5.25, 4.04, 27.1], [7.25, 5.3, 27.07], [0.77, 9.03, 27.05], [-1.24, 7.79, 27.05], [0.19, 7.73, 25.02], [-1.82, 6.48, 25.03], [-1.97, 8.97, 25.03], [-8.02, 5.24, 25.03], [-2.57, 7.67, 22.99], [-0.54, 8.9, 23.0], [-0.09, 1.43, 23.0], [5.94, 5.18, 22.99], [7.38, 5.1, 20.98], [5.36, 3.9, 20.96], [-1.15, 7.59, 20.99], [0.9, 8.86, 20.95], [-1.73, 6.27, 18.8], [0.25, 7.49, 19.08], [-7.87, 5.07, 18.87], [-1.8, 8.77, 18.97], [-4.69, 6.61, 29.02], [-6.69, 5.35, 29.1], [1.79, 2.84, 29.06], [3.84, 4.11, 29.06], [1.22, 1.55, 27.1], [3.22, 2.81, 27.07], [-3.26, 6.54, 27.05], [-5.27, 5.3, 27.05], [-3.84, 5.24, 25.02], [-5.85, 3.99, 25.03], [-6.0, 6.48, 25.03], [-3.99, 7.73, 25.03], [-6.57, 5.17, 22.99], [-4.57, 6.41, 22.98], [3.93, 3.92, 23.0], [1.91, 2.68, 23.0], [3.31, 2.65, 20.98], [1.35, 1.36, 20.9], [-5.15, 5.12, 20.87], [-3.13, 6.34, 20.93], [-5.77, 3.8, 18.79], [-3.74, 4.97, 18.77], [-3.88, 7.65, 19.07], [-5.87, 6.37, 18.82], [-2.38, 2.87, 29.02], [3.67, 6.59, 29.1], [-4.54, 4.09, 29.06], [-2.5, 5.35, 29.06], [2.94, 7.77, 27.1], [-3.11, 4.06, 27.07], [-0.96, 2.81, 27.05], [5.1, 6.55, 27.05], [-1.54, 1.51, 25.02], [4.51, 5.24, 25.03], [-3.7, 2.75, 25.03], [-1.68, 4.0, 25.03], [3.78, 6.43, 23.0], [-2.27, 2.69, 22.98], [-2.41, 5.18, 22.98], [-4.43, 3.94, 22.97], [-2.99, 3.87, 20.92], [3.06, 7.64, 20.91], [5.19, 6.39, 20.95], [-0.81, 2.61, 20.99], [4.65, 5.06, 18.67], [-1.47, 1.23, 19.03], [-1.53, 3.8, 19.04], [-3.58, 2.61, 18.84], [1.65, 5.36, 29.02], [-0.36, 4.1, 29.1], [-0.51, 6.58, 29.06], [1.53, 7.84, 29.06], [-1.09, 5.28, 27.1], [0.92, 6.54, 27.07], [3.07, 5.3, 27.05], [1.07, 4.06, 27.05], [2.49, 4.0, 25.02], [0.48, 2.75, 25.03], [0.33, 5.24, 25.03], [2.35, 6.48, 25.03], [-0.26, 3.93, 23.02], [1.77, 5.17, 23.03], [1.63, 7.67, 22.99], [-0.39, 6.41, 23.01], [1.05, 6.35, 21.04], [-0.96, 5.13, 20.94], [1.17, 3.88, 21.01], [3.2, 5.15, 21.01], [0.7, 2.6, 18.95], [2.59, 3.87, 19.06], [2.52, 6.3, 19.01], [0.47, 5.07, 18.91]], "largest_force_eV_per_A": 0.044}, "notes_on_the_results": {"warnings": ["Alone, the slab of NiS has rearranged, moving an atom of Ni by 2.5 Å. Its bare levels are that slab's, and the work is measured against it."]}, "run_times": ["structure search with the learned potential PET-MAD and D3 (168 atoms): 487 s on 16 vCPUs (AMD EPYC).", "r²SCAN+rVV10 relaxation of a slab in our DFT code, 3 runs (72 to 168 atoms): 111 to 521 s each on 16 vCPUs (AMD EPYC).", "r²SCAN+rVV10 single point of a slab in our DFT code, 3 runs (72 to 168 atoms): 63 to 560 s each on 16 vCPUs (AMD EPYC, Intel Xeon)."]}